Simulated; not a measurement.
{"formula": "TiAuGa2", "space_group": "P4/mmm", "property": "Mössbauer parameters", "of": {"nucleus": "197Au"}, "method": {"name": "r²SCAN", "program": "dft", "known_error": "Those of linear gold(I) were 11 to 38% too small, and those of square-planar gold(III) up to 1.9 mm/s off, most of all where the measured one is near zero."}, "notes": ["Spin–orbit coupling is left out, which can move the gradients at and beside Au. In our tests it moved some heavy elements' by next to nothing, and Bi's in Bi₂Se₃ by over half.", "The line was fitted to shifts from −1.47 to +2.45 mm/s, so one outside that range may be further off."], "structure": {"cell": {"a": 4.067, "c": 3.842}, "sites": [["Ti", "1a", 0, 0, 0], ["Au", "1c", 0.5, 0.5, 0], ["Ga", "2e", 0, 0.5, 0.5]], "relaxed_in": "r²SCAN", "starting_structure": "a calculated one from the Open Quantum Materials Database"}, "values": {"sites": {"Au": {"isomer_shift_mm_per_s": null, "quadrupole_splitting_mm_per_s": 1.96, "Vzz_1e21_V_per_m2": 18.5, "asymmetry": 0, "Vzz_axis": "along c"}}}, "ground_state": {"method": "r²SCAN", "program": "dft", "energy_above_hull_meV_per_atom": 0, "magnetic_order": "none"}, "notes_on_the_results": {"notes": ["The parameters are for atoms at rest. Velocities are for the γ ray of 77.3 keV. The splitting has the sign of eQVzz, for the ground level's tabulated quadrupole moment Q of +547 mb (Stone, IAEA, INDC(NDS)-0833, 2021).", "At Au the isomer shift comes out as +3.57 mm/s.", "By Löwdin's projections in the DFT code, Au's d orbitals hold 9.54 electrons, and dxy + dx²−y² − (dxz + dyz)/2 − dz² is −0.03, with z along the axis of Vzz. These counts move charge from anions to cations, so they compare only between sites with like neighbours, and to about 0.03 electron. A positive imbalance makes Vzz more positive, but uneven p orbitals, which aren't counted, often outweigh it.", "The isomer shift is against a source in Pt, from the density at the nucleus by a straight line that is fitted to the measured shifts of 12 sites. It misses those by nearly a fifth of their range, so the shift isn't given as a value."]}, "run_times": {"this_property": ["r²SCAN single point with electric field gradients (4 atoms, 15,680 k-points): 1.7 min on 4 vCPUs (Intel Xeon).", "r²SCAN single point with electric field gradients on a coarser k-mesh as a check (4 atoms, 5,880 k-points): 38 s on 4 vCPUs (Intel Xeon).", "r²SCAN single point (4 atoms, 3,072 k-points): 19 s on 4 vCPUs (AMD EPYC).", "Together these used 11 vCPU-minutes."]}}